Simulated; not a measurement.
{"formula": "Cu2IrGa", "space_group": "P4/mmm", "property": "Bader charges", "method": {"name": "r²SCAN, with Bader's analysis of the density", "program": "our DFT code", "known_error": "In our tests on over 100 crystals, our DFT code's and VASP's mean charges of an element differed by 0.01 e in the median, and by about 0.3 e at most, in perchlorates, where our DFT code's match a calculation with all the electrons."}, "notes": ["A Bader charge is not an oxidation state: in a salt it's usually smaller, and in an alloy it also counts how the atoms share the space.", "Our own script averages the atoms' charges, and gives any maximum of the density on a bond between two like atoms of a non-metal or metalloid to those atoms.", "Electrons between the atoms, as in an electride, count as an atom's unless the density has a maximum there.", "The values leave out spin–orbit coupling."], "values": {"mean_charges_e": {"Cu": 0.12, "Ir": -0.85, "Ga": 0.62}, "mean_basin_volumes_Å3": {"Cu": 11.0, "Ir": 18.1, "Ga": 11.1}}, "structure": {"cell": {"a": 3.635, "c": 3.875}, "sites": [["Cu", "2e", 0, 0.5, 0.5], ["Ir", "1a", 0, 0, 0], ["Ga", "1c", 0.5, 0.5, 0]], "relaxed_in": "r²SCAN", "starting_structure": "a calculated one from the Alexandria database"}, "ground_state": {"method": "r²SCAN", "program": "our DFT code", "energy_above_hull_meV_per_atom": 15, "magnetic_order": "none"}, "run_times": {"this_property": ["Our DFT code, r²SCAN single point with Bader charges (4 atoms, 3,888 k-points): 27 s on 4 vCPUs (AMD EPYC)."]}}